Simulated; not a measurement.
{"formula": "In2O3", "space_group": "Ia-3", "property": "point defect", "of": {"defect": "B on O's site"}, "method": {"name": "HSE06 supercell at one k-point, with the atoms relaxed from where r²SCAN left them after a search in PBEsol, and corrected for its size, with r²SCAN's changes of energy in a larger supercell of 160 atoms", "program": "VASP 6.6.1, with our DFT code for the band gap and the permittivities, and pydefect 0.10.1 for the correction", "known_error": "This sort of defect wasn't checked systematically, but donors' levels deeper than 0.1 eV were 0.3 eV from measured ones on average, and anion vacancies' 0.5 eV; those tests had no larger supercell and no relaxation in the hybrid. This method failed a later check on impurities of many sorts, though it would have passed without the cases in Ge. It missed 11 of 52 measured levels, and we allowed at most a fifth. With each missed one put at a band edge, it was off by 17% of the gap on average, and a guess of mid-gap by 24%. That leaves out 54 more, which it hadn't settled or hadn't been run for. Of the 33 in hosts other than Ge it missed 2, and was off by 9%, against that guess's 24%."}, "notes": ["The remaining notes are on the crystal's structure and ground state.", "The gap of an oxide of Zn, Cd, In or tetravalent Sn in r²SCAN is often half the real one."], "caution": "Some of these results are doubtful; see the notes after them.", "structure": {"cell": {"a": 10.158}, "sites": [["In", "8a", 0, 0, 0], ["In", "24d", 0.2839, 0, 0.25], ["O", "48e", 0.0954, 0.1402, 0.6321]], "relaxed_in": "r²SCAN", "starting_structure": "a measured one from the Crystallography Open Database"}, "values": {"host_band_gap_eV": 2.6, "stable_charges": [3, 2, 1, 0], "further_charges_may_be_stable": true, "transition_levels": [{"charges": "+3/+2", "above_valence_band_eV": 2.37, "below_conduction_band_eV": 0.23, "kind": "shallow donor"}, {"charges": "+2/+1", "above_valence_band_eV": 2.5, "below_conduction_band_eV": 0.1, "kind": "shallow donor"}, {"charges": "+1/0", "above_valence_band_eV": 2.57, "below_conduction_band_eV": 0.03, "kind": "shallow donor"}]}, "ground_state": {"method": "r²SCAN", "program": "our DFT code", "energy_above_hull_meV_per_atom": 0, "magnetic_order": "none"}, "notes_on_the_results": {"notes": ["Charges from +3 to −3 were calculated, in a supercell of 80 atoms whose images lie 10.2 Å apart. There, at one mean-value k-point, away from Γ, VASP relaxed 59 defect structures with PBEsol, and then, with r²SCAN, the best at each charge that the defect held. A relaxation stops, often at its first step in the second functional, once it is predicted to gain under 4 meV more in the first or 8 meV in the second, and that gain is counted. One that runs out of steps may have up to 50 meV left. The size correction (after Kumagai and Oba) uses a static permittivity of 10.5.", "VASP then relaxed the perfect cell and seven of the defect's structures in HSE06, on the same lattice. The perfect cell's atoms hardly moved. The valence-band top is the perfect cell's highest level, moved by r²SCAN's step from its k-point to the true top, and the gap of 2.6 eV is HSE06's by our DFT code.", "With r²SCAN, VASP also relaxed the states that are stable or nearly so in a larger supercell, of 160 atoms whose images lie 14.4 Å apart, and corrected them likewise. That changed their energies by +0.08 eV at +3. HSE06 wasn't run in that cell, and its energies at those charges are given the same changes.", "As the Fermi level rises through the gap, the defect's charge goes from +3 to +2, then +1, then 0. (+3/+2) is shallow: no deeper state of its electron was found, and a hydrogen-like model with a calculated band mass of 0.21 free-electron masses binds it by roughly 0.23 eV. (+2/+1) is shallow: no deeper state of its electron was found, and a hydrogen-like model with a calculated band mass of 0.21 free-electron masses binds it by roughly 0.1 eV. (+1/0) is shallow: no deeper state of its electron was found, and a hydrogen-like model with a calculated band mass of 0.21 free-electron masses binds it by roughly 0.026 eV. No negative state was found to be stable in the gap.", "Counting from the valence-band top, the study from r²SCAN's energies, in the same gap, has (+3/+2) shallow, about 0.23 eV from the conduction-band bottom by a hydrogen-like model; (+2/+1) shallow, about 0.1 eV from the conduction-band bottom by a hydrogen-like model; (+1/0) shallow, about 0.026 eV from the conduction-band bottom by a hydrogen-like model.", "At a charge of +3, it has 4 O at 1.47 to 1.52 Å, where O had 4 In at 2.14 to 2.22 Å (of which 4 In are now 2.72 to 4.73 Å away), and lies 2.6 Å off the site, and 2 O atoms have moved 0.8 Å off their sites.", "In HSE06 some of the charge is in a band at a charge of +2 and 0, so those are left out.", "The defect's own relaxation in HSE06 gained 0.03 eV at +3, 0.04 eV at +1, 0.05 eV at −1, 0.04 eV at −2 and 0.03 eV at −3.", "These further numbers aren't settled. States at a charge of +2 and 0 aren't counted, since some of the charge is in a band. If they are counted, then by HSE06's own states, at +3, +2, +1, 0, −1, −2 and −3, (+3/+2) lies 0.23 eV inside the conduction band, and (+1/0) lies 0.72 eV inside the conduction band. The energy of so spread an electron depends on the cell. At its one k-point, the perfect crystal's lowest empty level lies 0.94 eV above the conduction-band bottom, and the electron gains up to 0.12 eV by exchange with itself.", "No charge more positive than +3 was calculated, though it may reach one, so a level may be missing. At a charge of +3 it has moved so far that it is really an interstitial beside a vacancy. Only the nearest neighbours are listed, so longer bonds may be left out.", "A shallow level's depth isn't the hybrid's own, since the model takes its mass and permittivity from the study in r²SCAN. HSE06 often makes so wide a gap too narrow, by a few tenths of an eV or, in the widest, by over 2 eV, so levels may lie further from one edge or both than is given, and one just inside the true gap may be missed.", "The functionals r²SCAN and HSE06 agree that this defect can turn positive (a donor level), and that it is stable at a charge of +3, +2, +1 and 0. A level counts here however deep it is, and needn't dope the crystal. Further charges may be stable in each. Of the levels that can be compared, (+3/+2) differs most: r²SCAN and HSE06 make it shallow by the same hydrogen-like model, and differ by under 1% of the gap. These results aren't independent: the hybrid starts from r²SCAN's structures and spins and tries no other charge, and r²SCAN takes HSE06's band edges. The defect wasn't calculated in DD-RSH-CAM."]}, "run_times": {"this_property": ["Our DFT code, r²SCAN single point (40 atoms, 3×3×3 k-mesh): 7 s on 4 vCPUs (AMD EPYC).", "Our DFT code, HSE06 single point with band energies (40 atoms, 3×3×3 k-mesh, bands at 4 k-points): 1.7 min on 32 vCPUs (AMD EPYC).", "Our DFT code, r²SCAN single point with band energies (40 atoms, 32 k-points, bands at 4 k-points): 18 s on 4 vCPUs (AMD EPYC).", "Our DFT code, r²SCAN DFPT Γ-point phonons, permittivity and Born charges with their ground state (40 atoms, 3×3×3 k-mesh, further k-points of its own for the field's response): 2.6 min on 16 vCPUs (AMD EPYC).", "pydefect, finite-size charge corrections, 71 runs: 2 to 4 s each on 4 vCPUs, summing to 2.5 min.", "Its runs, timed or not, include those on the perfect crystal, and the semilocal search for the defect's structures."]}}